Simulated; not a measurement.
{"formula": "LaRhO3", "space_group": "Pnma", "property": "orbital make-up of the electronic states", "method": {"name": "r²SCAN, with Löwdin's projections of the states", "program": "our DFT code", "known_error": "In our tests on 61 crystals, our DFT code and VASP agreed within 0.05 eV on a centre and 1 point on a share nine times in ten, but another choice of orbitals often changes a share by 10 to 60% of itself, and typically moves a centre by 0.1 eV, or by 0.3 for an early metal's d and 0.7 for a metal's p."}, "notes": ["Our DFT code projects the states on free atoms' orbitals, made orthogonal by Löwdin's method, and our own script averages over energy, so counts and shares are approximate.", "A shell's centre is the mean energy of the middle 80% of its filled states, over all its element's atoms, and its marks are the means around their 10% and 90% points. Its count includes its share of the bonds, so a formally empty shell has one too.", "What a shell has below the lowest energy that is counted, as in the 2s bands of N, O and F, is left out, so its count can be short.", "Energies are from the valence-band top, and states are counted down to −12 eV. A shell may have gaps between its marks, so its centre is a mean and needn't be a level. Weight in a distant band can pull a mark far out, and the centre too.", "The shares of the highest filled and the lowest empty state are means over any states that are degenerate with them. Those within 0.3 eV can differ, since a flatter band nearby can outweigh that state.", "The rest of the states lies in shells that aren't named, such as most elements' outer s, or in no orbital, as between the atoms. Most metals' empty p shells aren't projected on, so their neighbours' counts and shares take in part of that weight.", "The d shell of La is wide enough to take in part of the neighbours' states, so its weight in the filled states can be too high.", "The f shell of La is empty in the free atom, so its count is mixed in from other states, and its weight in the filled states depends much on the projection."], "caution": "The crystal's structure or ground state is in some doubt; see the notes after the results.", "structure": {"cell": {"a": 5.75, "b": 7.904, "c": 5.517}, "sites": [["La", "4c", 0.0616, 0.25, 0.4843], ["Rh", "4a", 0, 0, 0], ["O", "4c", 0.476, 0.25, 0.5967], ["O", "8d", 0.2005, 0.5494, 0.6953]], "relaxed_in": "r²SCAN", "starting_structure": "a measured one from the Crystallography Open Database"}, "values": {"filled_shells": {"La 5d": {"electrons_per_atom": 1.1, "centre_eV": -4.34, "lower_mark_eV": -6.1, "upper_mark_eV": -1.6}, "La 4f": {"electrons_per_atom": 0.2, "centre_eV": -3.03, "lower_mark_eV": -5.3, "upper_mark_eV": -0.7}, "Rh 4d": {"electrons_per_atom": 7.3, "centre_eV": -2.75, "lower_mark_eV": -6.1, "upper_mark_eV": -0.5}, "O 2p": {"electrons_per_atom": 4.8, "centre_eV": -3.94, "lower_mark_eV": -6.1, "upper_mark_eV": -1.4}}, "shares_within_0.3_eV_of_the_valence_band_top_percent": {"Rh 4d": 60, "O 2p": 34, "La 5d": 3, "La 4f": 1, "the rest": 2}, "shares_within_0.3_eV_of_the_conduction_band_bottom_percent": {"Rh 4d": 65, "O 2p": 23, "La 5d": 2, "La 4f": 1, "the rest": 8}, "shares_of_the_highest_filled_state_percent": {"Rh 4d": 59, "O 2p": 35, "La 4f": 2, "La 5d": 1, "the rest": 3}, "shares_of_the_lowest_empty_state_percent": {"Rh 4d": 67, "O 2p": 22, "La 5d": 4, "the rest": 7}}, "ground_state": {"method": "r²SCAN", "program": "our DFT code", "energy_above_hull_meV_per_atom": 0, "magnetic_order": "none"}, "notes_on_the_results": {"notes": ["The remaining notes are on the crystal's structure and ground state.", "Learned potentials relaxed some other structures of this formula and put them higher, and DFT didn't calculate them, so one may still be lower.", "In our tests on compounds of Rh, Ir, Pd, Pt or Au with oxygen or a halogen, so narrow a gap in r²SCAN was typically 45 to 65% narrower than HSE06's, which may itself be too wide."]}, "run_times": {"this_property": ["Our DFT code, r²SCAN single point with density of states (20 atoms, 120 k-points, 700-point k-mesh for the density of states): 42 s on 16 vCPUs (Intel Xeon)."]}}